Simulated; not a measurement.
{"formula": "Y5Sb3F", "space_group": "P6_3/mcm", "property": "Bader charges", "method": {"name": "r²SCAN, with Bader's analysis of the density", "program": "our DFT code", "known_error": "In our tests on over 100 crystals, our DFT code's and VASP's mean charges of an element differed by 0.01 e in the median, and by about 0.3 e at most, in perchlorates, where our DFT code's match a calculation with all the electrons."}, "notes": ["Sites are numbered by element in the order of the structure's list, and are given only where an element's atoms differ by 0.05 e or more.", "A Bader charge is not an oxidation state: in a salt it's usually smaller, and in an alloy it also counts how the atoms share the space.", "Our own script averages the atoms' charges, and gives any maximum of the density on a bond between two like atoms of a non-metal or metalloid to those atoms.", "Electrons between the atoms, as in an electride, count as an atom's unless the density has a maximum there.", "The values leave out spin–orbit coupling."], "caution": "The crystal's structure or ground state is in some doubt; see the notes after the results.", "values": {"mean_charges_e": {"Y": 1.42, "Sb": -2.06, "F": -0.91}, "charges_of_unlike_sites_e": {"Y1": 1.25, "Y2": 1.53}, "mean_basin_volumes_Å3": {"Y": 17.7, "Sb": 38.1, "F": 14.9}}, "structure": {"cell": {"a": 8.958, "c": 6.274}, "sites": [["Y", "4d", "1/3", "2/3", 0], ["Y", "6g", 0.2568, 0, 0.25], ["Sb", "6g", 0.6139, 0, 0.25], ["F", "2b", 0, 0, 0]], "relaxed_in": "r²SCAN", "starting_structure": "a calculated one from the Alexandria database"}, "ground_state": {"method": "r²SCAN", "program": "our DFT code", "energy_above_hull_meV_per_atom": 100, "magnetic_order": "ferromagnetic", "kind_of_order_is_decided_in_this_method": false}, "notes_on_the_results": {"notes": ["The remaining notes are on the crystal's structure and ground state.", "The magnetic order is undecided, since a rougher run with opposed spins, which are slight within the atomic spheres, ended near or below parallel spins and wasn't followed up. DFT often gives a metal weak moments that the real one lacks, so this one's may not be real."]}, "run_times": {"this_property": ["Our DFT code, r²SCAN single point with Bader charges (18 atoms, 288 k-points, spin-polarised): 1.8 min on 16 vCPUs (Intel Xeon)."]}}